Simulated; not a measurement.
{"formula": "NaEuGdH6", "space_group": "P3", "property": "effective masses", "method": {"name": "r²SCAN without spin–orbit coupling or phonons, as the bare bands' conductivity masses, averaged over each edge's carriers at 300 K", "program": "The DFT code and BoltzTraP2 26.3.1", "known_error": "We have no test on magnets or on bands as narrow as its holes', whose masses depend strongly on the functional, and whose real carriers often hop as small polarons."}, "notes": ["A carrier's mass is the harmonic mean over directions.", "The distance to the next band is the least at one k-point, among the states within 0.1 eV of the edge.", "A density-of-states mass is that of one band with both spins which would hold as many carriers.", "Spin–orbit coupling on its heavy atoms can change the masses markedly.", "The moments are held in their order, which a real crystal may have lost at 300 K. Another order, even of nearly the same energy, can halve or double a heavy mass.", "Values are capped at 50 mₑ. A heavier mass is only rough, and the interpolation's noise can make it far too light.", "r²SCAN puts europium's filled 4f states too high, so the holes here may be theirs where a real crystal's aren't.", "Coordinates of k are in the reciprocal axes of the conventional cell.", "The remaining notes are on the crystal's structure and ground state.", "r²SCAN can make the volume of a compound of divalent Eu 5% too small.", "r²SCAN puts europium's filled 4f states too high, so the real gap may be much wider than r²SCAN's.", "r²SCAN can choose the wrong magnetic order, or give one to a crystal that really has none."], "caution": "Some of these results are doubtful; see the notes after them.", "values": {"electron_mass_mₑ": 0.92, "electron_masses_by_direction_mₑ": {"in the ab plane": 1.3, "along c": 0.59}, "electron_density_of_states_mass_mₑ": 1.1, "effective_density_of_conduction_states_at_300_K_per_cm3": 3.1e+19, "conduction_bottom_at": "near k = (0.33, 0.33, 0.32)", "distance_to_the_next_conduction_band_of_its_spin_eV": 0.71, "distance_to_the_conduction_bottom_of_the_other_spin_eV": 0.35, "hole_mass_mₑ": "over 50", "hole_masses_by_direction_mₑ": {"in the ab plane": "over 50", "along c": "over 50"}, "hole_density_of_states_mass_mₑ": "over 50", "valence_top_at": "L", "distance_to_the_next_valence_band_of_its_spin_eV": 0.0, "distance_to_the_valence_top_of_the_other_spin_eV": 2.98}, "structure": {"cell": {"a": 5.945, "c": 3.599}, "sites": [["Na", "1a", 0, 0, 0], ["Eu", "1b", "1/3", "2/3", 0.167], ["Gd", "1c", "2/3", "1/3", 0.6551], ["H", "3d", 0.0663, 0.687, 0.6645], ["H", "3d", 0.4183, 0.1042, 0.1548]], "relaxed_in": "r²SCAN", "starting_structure": "a calculated one, made by putting other elements into a structure from the Materials Project or the Crystallography Open Database and relaxing it with the learned potential PET-OMat"}, "ground_state": {"method": "r²SCAN", "program": "dft", "energy_above_hull_meV_per_atom": 0, "magnetic_order": "ferromagnetic", "kind_of_order_is_decided_in_this_method": false}, "notes_on_the_results": {"notes": ["The valence band comes within 0.02 eV of its top at a point near k = (0.33, 0.33, 0.32) too.", "Holes, whose edge lies at L: 86 mₑ in the ab plane and 85 along c, with a harmonic mean of 85. Their band comes within 0.02 eV of that edge at a point near k = (0.33, 0.33, 0.32), where the gap counts as direct. Their density-of-states mass, that of one band with both spins which would hold as many carriers as all their valleys do, is 50 mₑ. Two bands of one spin meet at the edge, to within 5 meV. The other spin's edge lies about 2.98 eV lower.", "The gap of these bands, 0.41 eV, is well under HSE06's, 1.71, so their edges may be other states than the real ones, or have other shapes.", "The remaining notes are on the crystal's structure and ground state.", "The magnetic order is undecided, since the lowest states are too close to rank with confidence.", "The gap depends on the order: in r²SCAN and on the same k-points, another state, with a net moment of 7.0 μB per formula unit, has a gap that is 0.06 eV wider."]}, "run_times": {"this_property": ["r²SCAN single point with band energies, 5 runs (9 atoms, 384 k-points, spin-polarised): from 9 s (bands at 257 k-points) to 25 s (bands at 320 k-points) on 16 vCPUs, summing to 80 s.", "r²SCAN single point with band energies (9 atoms, 384 k-points, bands at 1 k-point, spin-polarised): 29 s on 4 vCPUs (Intel Xeon).", "BoltzTraP2, band interpolation and Boltzmann transport (9 atoms, 10 bands, 601 irreducible k-points): 15 s on 4 vCPUs (AMD EPYC).", "Together these used 24 vCPU-minutes."]}}